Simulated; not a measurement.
{"formula": "BeO", "space_group": "P6_3mc", "property": "the gap's shift by zero-point motion and by warming, and its slope", "method": {"name": "the gap with temperature, starting from the crystal as relaxed in r²SCAN", "program": "VASP 6.6.1; our DFT code; the learned potential PET-OMAD; the learned potential PET-MAD", "settings": {"functional": "r2SCAN"}, "run_in": "r²SCAN", "by_quantity": ["band gap: r²SCAN's gap plus its shift to 300 K, by r²SCAN's harmonic phonons, and in part a learned potential's expansion of a structure that it relaxed and DFT didn't", "slope of the gap with temperature, zero-point shift of the gap: r²SCAN's harmonic phonons, and in part a learned potential's expansion of a structure that it relaxed and DFT didn't"], "in_general": "Second-order perturbation theory (Allen, Heine and Cardona, non-adiabatic) shifts the ground state's band edges by PBEsol's or r²SCAN's harmonic phonons, corrected for long polar waves. Thermal expansion comes from a learned potential, which relaxes the crystal itself, and its effect from the ground state's method. Anharmonicity, spin–orbit coupling and excitons are omitted. PBE's zero-point shifts mostly lie within 25% of measured ones (Miglio and others, 2020), and slopes are usually too gentle. A run that names no functional takes r²SCAN where the tool allows that for the crystal, and otherwise PBEsol. In our tests on 15 crystals, r²SCAN's zero-point shifts were 40% over measured ones at the median. PBEsol's shifts are ABINIT's or Quantum ESPRESSO 7.5's, with our own pseudopotentials. r²SCAN's are VASP's, from displaced supercells. Our scripts join the sums and work out α, the expansion, supercells' force constants and, outside ABINIT, the longest waves."}, "caution": "Some of these results are doubtful; see the notes after them.", "values": {"zero-point_shift_of_the_gap_with_r²SCAN's_phonons_in_meV": -934, "shift_of_the_gap_at_300_K_from_the_static_crystal's_with_r²SCAN's_phonons_in_meV": -1001, "change_of_the_gap_with_temperature_near_300_K_with_r²SCAN's_phonons_in_meV/K": -0.581, "change_of_the_gap_with_temperature_near_300_K_at_a_fixed_lattice_with_r²SCAN's_phonons_in_meV/K": -0.401, "zero-point_shift_of_the_gap_at_a_fixed_lattice_with_r²SCAN's_phonons_in_meV": -762, "shift_of_the_gap_at_300_K_at_a_fixed_lattice_with_r²SCAN's_phonons_in_meV": -810, "band_gap_at_300_K_with_r²SCAN's_phonons_in_eV": 7.55, "Fröhlich_coupling_α_of_the_more_strongly_coupled_carrier_with_r²SCAN's_phonons": 3.1}, "structure": {"cell": {"a": 2.69, "c": 4.37}, "sites": [["Be", "2b", "1/3", "2/3", 0], ["O", "2b", "1/3", "2/3", 0.3777]], "relaxed_in": "r²SCAN", "starting_structure": "a measured one from the Crystallography Open Database"}, "notes_on_the_results": {"notes": ["The gap with temperature, by the non-adiabatic theory of Allen, Heine and Cardona in VASP, with r²SCAN's electrons and harmonic phonons in the ground state's own cell. Between the ground state's band edges this calculation has a gap of 8.57 eV.", "At a fixed lattice, zero-point motion moves the valence edge (at Γ) by +398 meV and the conduction edge (at Γ) by −365, and so the gap by −762. At 300 K these are +415, −396 and −810 meV.", "For comparison, the long-range field of polar phonons alone would bind a hole by 415 meV (α = 3.1, with ⟨√m⟩² = 2.3 electron masses), and an electron by 211 meV (α = 1.6, with ⟨√m⟩² = 0.61 electron masses). That is Fröhlich's αħω, with ε∞ = 2.9, ε₀ = 7.2 and a mean polar phonon of 136 meV. The Born charges and ε∞ are by perturbation theory in our DFT code, with r²SCAN.", "The phonons' mean energy is 77 meV. The atoms' root mean square displacements along one axis at 0 and 300 K are, in pm: Be 5.6 and 6.3; O 4.6 and 5.5.", "The thermal expansion is by the quasi-harmonic approximation to first order, in the learned potential PET-OMAD, on a structure that the potential relaxed and DFT didn't. Put on the ground state's own cell, it changes the volume by +1.52% at 0 K and +1.68% at 300 K, by which temperature it has changed a by +0.63% and c by +0.42%. In r²SCAN that moves the gap by −172 and −191 meV, with a slope of −0.180 meV/K near 300 K. A second learned potential, PET-MAD, gives its own expansion, likewise of a structure that it relaxed, by which the gap in r²SCAN moves by −166 and −182 meV, with a slope of −0.159 meV/K. Such potentials' expansions are typically 10 to 20% off measurement, and they often err on which axis expands more.", "In all, the gap lies −934 meV from the static crystal's at 0 K, and −1001 meV at 300 K. Near 300 K it changes by −0.581 meV/K: −0.401 by vibrations and −0.180 by expansion. With r²SCAN's static gap of 8.55 eV, that leaves 7.55 eV at 300 K.", "The phonons were calculated in one supercell, of 96 atoms and with one wave vector for its electrons, and interpolated to a mesh of 42×42×26, with a correction for longer polar waves. Halving that mesh moves the shifts at 0 and 300 K by 1 and 3 meV, and the slope by 0.01 meV/K. The sum's broadening, of 20 meV, makes the polar phonons' part of the slope a tenth or two too steep. The interpolation has the atoms' dipoles but not their quadrupoles, which overstates the piezoelectric coupling to sound, and can steepen the gap's fall by a few hundredths of a meV/K."], "on_the_method": {"caveats": ["A second learned potential, PET-MAD, gives its own expansion, likewise of a structure that it relaxed, by which the gap in r²SCAN moves by −166 and −182 meV, with a slope of −0.159 meV/K. Such potentials' expansions are typically 10 to 20% off measurement, and they often err on which axis expands more."]}}, "run_times": {"this_calculation": ["Our DFT code, r²SCAN single point, 8 runs (4 atoms): from 1 s (486 k-points) to 5 s (1,764 k-points) on 4 vCPUs (Intel Xeon), summing to 28 s.", "Our DFT code, r²SCAN DFPT permittivity and Born charges with their ground state (4 atoms, 486 k-points): 9 s on 4 vCPUs (Intel Xeon).", "The learned potential PET-OMAD, relaxation, and quasi-harmonic phonons in supercells (4-atom unit cell): 55 s on 4 vCPUs (Intel Xeon).", "Our DFT code, r²SCAN single point with band energies, 7 runs (4 atoms, 486 k-points, bands at 88 k-points): 4 to 6 s each on 4 vCPUs (Intel Xeon), summing to 35 s.", "The learned potential PET-MAD, relaxation, and quasi-harmonic phonons in supercells (4-atom unit cell): 68 s on 4 vCPUs (Intel Xeon)."]}}